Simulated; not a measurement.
{"what": "One Ar atom of 75 eV hits bare Cu(111), along the normal, as an ion from a plasma would", "aimed_at": "point 1 of an evenly scattered sequence", "series": "Other records change one of the energy, the projectile, the angle, the aim and the surface.", "method": "Born–Oppenheimer dynamics on r²SCAN forces from plane-wave PAW DFT in VASP, at a cutoff of 400 eV, with the PAW files Cu and Ar_GW, the Γ point, Gaussian smearing of 0.2 eV and no dipole correction. Our script moved the atoms by velocity Verlet, with a varying time step. The slab was relaxed in r²SCAN, to forces of 0.03 eV/Å, and starts at rest, with no thermal or zero-point motion. The Ar arrives as a neutral atom with 75 eV far from the surface, and stands for an ion that has been neutralised on its way in. The atoms at the slab's back are on weak springs, with friction and a mass of at least 16 daltons, so that they take up the shock as a deep solid would. Atoms over 5.2 Å to the side of the first contact have a weaker friction, which takes up what would have spread sideways, unless the projectile has touched them or they're off their sites. Spin-polarised states are tried as atoms come loose, but only for H and for those with two or more unpaired electrons when free, and not always for fast ones, which can be taken out from 1 Å beyond a bond's length. If a trial's state is lower, and the atom or group that gains the moment is loose, that gets the difference back as motion, having been pulled back by too high a state. Otherwise the difference is lost. Whatever comes clear of the slab is taken out of the cell, and its energy is corrected for the rest of its way by calculating it and the slab apart. The run ends 60 fs after the last atom had 1 eV or was on its way out, or at a limit of time or steps. It goes on for up to 510 fs after the hardest collision while a halogen, or a projectile heavier than He, is driven in and most of the energy is potential, since it may then rebound. If a bond has changed, an atom other than H is over 2 Å from its place, or the slab has gained or lost an atom, it's then relaxed with its back held, which is a sudden quench.", "surface": "The slab was cut from the bulk crystal, with 5 atomic layers. The lowest 2 are held at the bulk's places. For this impact it was repeated sideways, to 2.58 times the area. The cell is Cu₁₅₅, over 170 Å², and 8.2 Å thick. Here only 31 atoms count as its back, and the rest are free.", "known_errors": "This is one trajectory, and no yield or mean. The first collision changes smoothly with the aim and the energy, but what leaves and what damage stays can change wholly with a shift of a few tenths of an Å, as a real surface's vibrations would bring. The surface is undamaged, where one under a plasma is soon disordered. The electrons stay in their ground state, so an ion's neutralisation energy and any heating of the electrons are left out. Along the part of its path that lies no more than 1 Å outside the slab, Lindhard and Scharff's formula puts the projectile's loss to them at 1.9 eV (2% of its energy), which is only a rough guide for so slow an atom. The usual cells' sizes and frictions were tested with the learned potential NEP89 and a ZBL repulsion, on 780 impacts of Ar at 25 to 75 eV on 13 surfaces, against cells of about 800 to 1,500 atoms, which for the amorphous ones were wider but no deeper. The projectile's fate was the same in 97%, and the energy that it kept differed by a mean 0.4% of the impact's. Where either cell lost an atom off its top, both lost as many in about 70%. The counts of broken bonds differed by 28% of their mean. In r²SCAN this method passed our check against measured scattering and trapping of noble gases on Pt and W, which doesn't test damage or sputtering. For Xe of 4 to 14 eV on Pt(111), the 89 of 96 trajectories that left at the measured angles lost a mean 47% of their energy, against 53% measured at 800 K (Rettner, Barker and Bethune, Phys. Rev. Lett. 67, 2183 (1991), read off a later replot). Their mean error was 11% of the loss, and 34% of its larger changes, of which 94% had the right sign. That met the mark that we had set beforehand. Of He atoms of 8, 15 and 25 eV on W(100), in a narrower cell of 64 atoms with the c(2×2) reconstruction, 0 of 32, 4 of 32, 9 of 32 weren't reflected, which a thin slab and a short run overstate, against 1%, 6%, 20% measured (van Gorkum and Kornelsen, Radiat. Eff. 52, 25 (1980)). That met the mark that we had set beforehand.", "depths": "Depths count down from the host's top, which is the highest atom of its own elements in the slab at rest, outside any loose molecule, and are negative above that. Bonds are judged by distance.", "first_atoms_near_the_line_of_flight_in_r²SCAN": [{"atom": "Cu", "depth_Å": 0.0, "off_the_line_by_Å": 0.71, "bonded_to": "9 Cu", "its_shortest_bond_Å": 2.51, "Bader_charge_e": -0.03}, {"atom": "Cu", "depth_Å": 0.0, "off_the_line_by_Å": 1.9, "bonded_to": "9 Cu", "its_shortest_bond_Å": 2.51, "Bader_charge_e": -0.03}, {"atom": "Cu", "depth_Å": 0.0, "off_the_line_by_Å": 1.96, "bonded_to": "9 Cu", "its_shortest_bond_Å": 2.51, "Bader_charge_e": -0.03}, {"atom": "Cu", "depth_Å": 2.08, "off_the_line_by_Å": 0.74, "bonded_to": "12 Cu", "its_shortest_bond_Å": 2.51, "Bader_charge_e": 0.03}], "outcome_in_r²SCAN": "The Ar is reflected, and keeps 1.63 eV (2.2% of its energy). Nothing else leaves within 466 fs. Once relaxed, atoms of the slab that have moved by over 1 Å: 9 Cu (the deepest began 2.1 Å beneath the host's top), of which 6 took a like atom's place. The furthest move is 5.04 Å. Bonds between its remaining atoms that are broken: 49 Cu–Cu. New ones: 37 Cu–Cu (2.44 to 2.59 Å).", "the_hardest_collision": {"about": "The step with the greatest force on the projectile, before anything had left. Its potential energy counts from the slab at rest and the projectile far away, and is a single point in each method on r²SCAN's structures. ", "fs": 17.7, "depth_Å": -0.83, "nearest_atom": "Cu", "distance_Å": 1.22, "r²SCAN_force_eV_per_Å": 135.1, "the_projectile's_kinetic_energy_eV": 32.62, "potential_energy_eV": {"r²SCAN": 34.05, "r²SCAN+rVV10": 33.83, "PBEsol": 33.05, "RPBE": 35.24}, "the_methods'_spread": "2.19 eV, which is 3% of the impact's energy", "potential_energy_in_tests_eV": {"r²SCAN with more k-points": 33.8}}, "starting_structure": {"about": "36 atoms at and beneath the first contact, relaxed in r²SCAN. All places are in Cartesian Å, with x and y from the aim, and z from the host's top. The line of flight crosses x = y = 0 at z = 2.00.", "cell": [[13.081, 5.035, 0.0], [-10.901, 8.811, 0.0], [0.0, 0.0, 22.2]], "atoms": ["Cu -0.71 -0.04 0.00", "Cu 1.46 1.22 0.00", "Cu 1.47 -1.31 0.00", "Cu -0.72 2.47 0.00", "Cu -0.72 -2.56 0.00", "Cu -2.90 1.22 0.00", "Cu -2.89 -1.30 0.00", "Cu 3.65 -0.04 0.00", "Cu 1.47 3.74 0.00", "Cu 1.47 -3.82 0.00", "Cu 3.65 2.48 0.00", "Cu 3.65 -2.56 0.00", "Cu -2.90 3.74 0.00", "Cu -2.89 -3.82 0.00", "Cu -0.71 4.99 0.00", "Cu -5.08 -0.04 0.00", "Cu -0.71 -5.07 0.00", "Cu 0.74 -0.04 -2.08", "Cu -1.44 1.22 -2.08", "Cu -1.44 -1.30 -2.08", "Cu 0.74 2.48 -2.08", "Cu 0.74 -2.56 -2.08", "Cu 2.92 1.22 -2.08", "Cu 2.92 -1.30 -2.08", "Cu -3.61 -0.04 -2.08", "Cu -1.44 3.74 -2.08", "Cu -1.44 -3.82 -2.08", "Cu -3.62 2.47 -2.08", "Cu -3.63 -2.56 -2.08", "Cu 2.92 3.74 -2.08", "Cu 2.92 -3.82 -2.08", "Cu 0.01 1.22 -4.16", "Cu 0.01 -1.30 -4.15", "Cu -2.17 -0.04 -4.16", "Cu 2.20 -0.04 -4.16", "Cu -2.16 2.48 -4.16"]}, "run_times": ["r²SCAN relaxation in VASP (155 atoms): 2,697 s on 32 vCPUs (Intel Xeon).", "single points of a free atom or molecule in VASP, in several spin states (r²SCAN) (1 atoms): 32 s on 16 vCPUs (AMD EPYC).", "a leg of a r²SCAN trajectory in VASP, 3 runs (156 atoms): 6,991 to 12,219 s each on 32 vCPUs (AMD EPYC).", "r²SCAN relaxation in VASP, after an impact (155 atoms): 8,428 s on 32 vCPUs (Intel Xeon).", "single points in VASP (r²SCAN, r²SCAN+rVV10, PBEsol, RPBE), 3 runs (155 to 156 atoms): 1,029 to 1,565 s each on 32 vCPUs (AMD EPYC, Intel Xeon).", "single points of a free atom or molecule in VASP, in several spin states (r²SCAN, r²SCAN+rVV10, PBEsol, RPBE) (1 atoms): 54 s on 16 vCPUs (AMD EPYC).", "single point in VASP (r²SCAN), 3 runs (155 to 156 atoms): 1,432 to 3,202 s each on 32 vCPUs (AMD EPYC).", "r²SCAN single point in VASP, with Bader's charges by critic2 (155 atoms): 992 s on 32 vCPUs (Intel Xeon)."]}